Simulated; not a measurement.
{"formula": "Sr2MnS2F2", "space_group": "P-4m2", "property": "magnetocrystalline anisotropy and orbital moments", "method": {"name": "r²SCAN with spin–orbit coupling, in the projected form, by second variation", "program": "dft", "known_error": "On insulators with first-row d³ or high-spin d⁵ ions in our tests, it missed the measured anisotropy by up to 0.35 meV per magnetic atom. On eight of those in the DFT code, second variation missed by up to 0.13 meV, which was half of that crystal's measured value, and gave the wrong sign for one with a tiny anisotropy. r²SCAN has no unique form for spins that can tilt. On 60 random magnets with small cells, in the DFT code but with older PAW data and coarser k-meshes, the spin–orbit part in its multicollinear form, which we trust less, differed from the projected form's by a median of 21%, and had the other sign for 6. In the projected form, second variation came within 10% of self-consistent runs for 56 of the 58 of those that had both."}, "notes": ["In the calculated order, spins are opposed in all of the Mn–Mn pairs at 3.92 Å and in none at 5.55 Å. The real crystal's pattern can be another.", "The anisotropy is for 0 K, and includes the dipolar energy. We haven't tested the orbital moments against measurements.", "The remaining notes are on the crystal's structure and ground state.", "r²SCAN can choose the wrong magnetic order, or give one to a crystal that really has none."], "caution": "Some of these results are doubtful; see the notes after them.", "values": {"anisotropy_constant_MJ_per_m3": 0.011, "anisotropy_energy_meV_per_magnetic_atom": 0.0097, "easy_axis": "c", "direction_is_clear_of_the_known_error": false, "orbital_moments_μB": {"spins along c": {"Mn": 0.006}, "spins along a": {"Mn": 0.006}}}, "structure": {"cell": {"a": 3.922, "c": 8.894}, "sites": [["Sr", "2g", 0, 0.5, 0.3348], ["Mn", "1a", 0, 0, 0], ["S", "2g", 0, 0.5, 0.8374], ["F", "1c", 0.5, 0.5, 0.5], ["F", "1d", 0, 0, 0.5]], "relaxed_in": "r²SCAN", "starting_structure": "a calculated one from the Open Quantum Materials Database"}, "ground_state": {"method": "r²SCAN", "program": "dft", "energy_above_hull_meV_per_atom": 22, "magnetic_order": "antiferromagnetic"}, "notes_on_the_results": {"notes": ["Spin–orbit coupling is added to the collinear state by second variation. In r²SCAN the spin moments within atomic spheres are Mn ±4.13 μB. Without spin–orbit coupling, and on a rough k-mesh, the gap is about 2.8 eV.", "The easy axis comes out as c. Spins at right angles to it, along a, cost 0.0097 meV per magnetic atom more, so K = 0.0114 MJ/m³. K is less than semilocal functionals usually miss by in an insulator, so which direction is easier isn't settled.", "In meV per magnetic atom, the energy along a less that along c is made of −0.0223 from spin–orbit coupling in second variation and +0.0321 from the dipolar fields between the atoms (without a sample's shape). Half the change in each element's spin–orbit energy is Sr +0.0021, Mn −0.0213, S −0.0030, F +0.0000. That splits what two elements cause together equally between them, and would add up to the first part if second order were exact.", "Orbital moments are means over a site's atoms, projected on orthogonalised (Löwdin) atomic orbitals, in second variation, and positive where parallel to the atom's spin.", "The dipolar part is summed over the spin density of the run without spin–orbit coupling. It leaves out each atom's field on itself, taking an atom to be all the points that lie nearest to it. With touching spheres as the atoms, it would be +0.0311 meV per magnetic atom, in place of +0.0321.", "In its projected form, r²SCAN sees the spin density only along the direction that is being tested, so a tilt of the spins away from that direction has no exchange field.", "The finest k-mesh has 256 points, with a smearing of 0.05 eV. The directions are compared by their free energies at that smearing. The PAW data and the cutoff, of 627 eV, are the defaults of the DFT code.", "The remaining notes are on the crystal's structure and ground state.", "Without a U, the gap in r²SCAN of a compound with moments on an open d shell can be several times too narrow."]}, "run_times": {"this_property": ["r²SCAN single point (14 atoms, 32 k-points, spin-polarised): 27 s on 4 vCPUs (Intel Xeon).", "NumPy and SciPy, dipolar sum over the spin density: 12 s on 4 vCPUs (Intel Xeon).", "r²SCAN single point with force-theorem magnetic anisotropy, continued from the converged state, 2 runs (14 atoms, 32 k-points, spin-polarised): 59 s and 3.2 min (256-point k-mesh for the non-self-consistent bands) on 4 vCPUs (Intel Xeon).", "Together these used 19 vCPU-minutes."]}}